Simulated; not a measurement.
{"title": "Addition across a double bond, on α-cristobalite SiO₂(101) with 4.9 single silanols per nm²: first VOCl₃ binds at O–H and loses Cl as HCl; and in this step H₂O adds across the grafted group's double bond to O", "sort": "addition across a double bond", "process": "Steps of this sort occur in a co-reactant's half-cycle of atomic layer deposition. These molecules and this surface are one of many combinations that were calculated for comparison, and need not be a working process.", "equation": "O–VOCl₂* + H₂O → O–VCl₂(OH)₂*", "notation": "A star marks what is bound to the surface. The atoms before a grafted atom count the surface's hydrogens that its ligands have taken, and it may be bonded to more.", "surface": "α-cristobalite SiO₂(101) with 4.9 single silanols per nm², carrying the product of O–H* + VOCl₃ → O–VOCl₂* + HCl. Its V atom is bonded to one O of the face's own", "molecules": ["VOCl₃, trichlorooxovanadium", "H₂O, water"], "series": [{"series": "on α-cristobalite SiO₂(101) with 4.9 single silanols per nm²: first MOCl₃ binds at O–H and loses Cl as HCl; and in this step H₂O adds across the grafted group's double bond to O", "what_changes": "the central atom M", "here": "V"}], "method": {"slab": "The slab was cut from the bulk crystal, with two sheets of tetrahedra. Its lowest layers are held at the bulk's places, and their cut bonds are capped with H. Its top was annealed with the learned potential PET-MAD-S 1.6, and r²SCAN+rVV10 then chose among several forms. The cell has r²SCAN+rVV10's own lattice constants. For this record DFT relaxed all but the 40 held atoms of the slab's 115 (VSi₃₂H₁₅O₆₅Cl₂), in a periodic cell of 12.86 by 12.86 Å at 99° (1.63 nm²) that is 25 Å high.", "dft": "Plane-wave PAW DFT in our DFT code, with a cutoff of 540 eV (around which the plane waves fade out), the Γ point alone, Gaussian smearing of 0.01 eV and a dipole correction. Each gas is one molecule in a box, at the same cutoff. Structures were converged on r²SCAN+rVV10's own forces, to 0.03 eV/Å unless a doubt says otherwise, by our optimiser, in which a learned potential only chooses the next point. Each energy is then a single point with a search for lower electronic states, magnetic ones included. The values in HSE06-D3(BJ), rev-vdW-DF2, RPBE and ωB97M-V are such single points on r²SCAN+rVV10's structures, and not those methods' own minima or saddles. RPBE has no dispersion term, so can put a state that dispersion binds, as it does a large adsorbed molecule, far too high.", "search": "Paths were searched with the potential PET-MAD (PET-MAD-S 1.6, learned from r²SCAN without spin), with D3(BJ) added. From 3 choices of reacting atoms it relaxed 224 poses with the bonds half made, tried to climb from 32 of them to saddles, and drove the bonds from 20 other starts, and found 45 paths, repeats included. The choices were of these sorts: at the grafted V, with the molecule's hydrogen going straight to the O; at the grafted V, with the molecule's proton passed on by an OH bonded to one Si. A second learned potential made 171 further searches for saddles and relaxed 200 poses of the adsorbed gas. The path that is given began as the second potential's proposal. 6 of the lowest paths were then tried in DFT. The record gives one that runs downhill from the gas if there is one, and otherwise the lowest, preferring those without side reactions. Each saddle has a negative curvature in DFT, and was followed down on both sides. A lower path, or another reaction altogether, may exist. Any barrier between the gas and the path's start wasn't searched for in DFT.", "clusters": "A value “on a cluster” is the slab's in ωB97M-V, plus the named method's less ωB97M-V's on H7Cl2O4SiV, which is cut from each structure around the reacting atoms, with H on its 4 cut bonds. A gas is its own cluster. Those runs are our DFT code's, all-electron and scalar-relativistic, with the functionals in x2c-TZVPPall with added diffuse functions, and with no counterpoise correction. CCSD(T) is on restricted Hartree–Fock orbitals, with a frozen core and frozen natural orbitals, in x2c-TZVPPall, and MP2 adds the step to x2c-QZVPPall with diffuse functions, without extrapolating. Whatever the cluster leaves out, such as most of a molecule's binding by dispersion, stays the hybrid's. As a test of the cut, the change from r²SCAN+rVV10 to ωB97M-V in the barrier differs by 0.08 eV between cluster and slab, or 7% of that value.", "zero_point_terms": "They are harmonic, from the vibrations of 11 atoms at and around the reacting bonds, with all the others held. Each is for r²SCAN+rVV10's own states, and needn't suit a method whose value is between others.", "warnings": "The optimiser's points go through the program's interface for dynamics, which can warn of a trajectory's energy whenever the search jumps to an unrelated structure. A real change of electronic state at a given structure shows against its single point, and is then listed as a doubt."}, "known_errors": ["This sort of step hasn't been checked against measurements. Where 17 of our saddles' energies from the gas were set against experiments, mostly for small molecules on silicon and metals, r²SCAN+rVV10 was off by 0.38 eV on average (70% of their mean size), and too low in 16. On the same structures the error was 0.30 eV (55%) in rev-vdW-DF2, 0.28 eV (51%) in RPBE.", "In 97 random steps of this kind, searched with one potential, a second search with twice the tries found a path more than 0.1 eV lower, or one with no barrier, in 16, where barriers averaged 0.9 eV. Three slower ones hadn't ended, and neither search can find a mechanism that wasn't among its routes.", "On our structures, mostly of non-metals, VASP's single points repeated 133 of r²SCAN+rVV10's barriers to 0.008 eV on average (1% of their mean size), and 159 reaction energies to 0.012 eV (1%). A finer k-mesh moved such values by under 0.01 eV on average (under 1%), and by 0.17 eV at most.", "Energies are electronic ones, extrapolated to no smearing, with no zero-point, thermal or entropy terms and no spin–orbit coupling. They hold for this slab and coverage, and the slab's size wasn't varied for this case."], "reacting_bonds": {"site_and_mechanism": "at the grafted V, with the molecule's proton passed on by an OH bonded to one Si", "bonds_to_form": ["V112–O116", "H117–O98", "H102–O113"], "bonds_to_break": ["O116–H117", "O98–H102"]}, "outcome": "One saddle was found on the path.", "values": [{"quantity": "barrier", "definition": "The energy of the saddle less that of the adsorbed complex. The path itself starts 0.17 eV above the latter, and no barrier between those two was calculated.", "eV": {"r²SCAN+rVV10": 1.06, "CCSD(T) on a cluster": null, "HSE06-D3(BJ)": 1.29, "rev-vdW-DF2": 1.09, "RPBE": 1.43, "ωB97M-V": 1.45}, "agreement": "The slab's 4 methods with dispersion span 0.39 eV, or 37% of r²SCAN+rVV10's value.", "zero_point_term_to_add_eV": {"r²SCAN+rVV10": -0.11}}, {"quantity": "saddle's energy from the gas", "definition": "The energy of the saddle less that of the reactants apart. It's negative where the saddle lies below the gas's level.", "eV": {"r²SCAN+rVV10": 0.32, "CCSD(T) on a cluster": null, "HSE06-D3(BJ)": 0.56, "rev-vdW-DF2": 0.4, "RPBE": 1.03, "ωB97M-V": 0.78}, "agreement": "The slab's 4 methods with dispersion agree on the sign, and span 0.46 eV, or 144% of r²SCAN+rVV10's value. RPBE, without dispersion, has the same sign as r²SCAN+rVV10.", "zero_point_term_to_add_eV": {"r²SCAN+rVV10": 0.0}}, {"quantity": "reverse barrier", "definition": "The energy of the saddle less that of the path's end.", "eV": {"r²SCAN+rVV10": 0.03, "CCSD(T) on a cluster": null, "HSE06-D3(BJ)": 0.05, "rev-vdW-DF2": 0.03, "RPBE": 0.1, "ωB97M-V": 0.1}, "agreement": "The slab's 4 methods with dispersion span 0.07 eV.", "zero_point_term_to_add_eV": {"r²SCAN+rVV10": -0.09}}, {"quantity": "adsorption energy", "definition": "The energy of the adsorbed complex less that of the reactants apart. It's negative where the gas binds, before it reacts. Only places near the reacting sites were searched.", "eV": {"r²SCAN+rVV10": -0.75, "CCSD(T) on a cluster": null, "HSE06-D3(BJ)": -0.73, "rev-vdW-DF2": -0.7, "RPBE": -0.4, "ωB97M-V": -0.67}, "agreement": "The slab's 4 methods with dispersion agree on the sign, and span 0.08 eV, or 11% of r²SCAN+rVV10's value. RPBE, without dispersion, has the same sign as r²SCAN+rVV10.", "zero_point_term_to_add_eV": {"r²SCAN+rVV10": 0.11}}, {"quantity": "reaction energy", "definition": "The energy of the path's end less that of the reactants apart. It's negative where the step releases energy. The product is the minimum in which this path ends, and may not be the lowest.", "eV": {"r²SCAN+rVV10": 0.29, "CCSD(T) on a cluster": null, "HSE06-D3(BJ)": 0.51, "rev-vdW-DF2": 0.37, "RPBE": 0.94, "ωB97M-V": 0.68}, "agreement": "The slab's 4 methods with dispersion agree on the sign, and span 0.39 eV, or 134% of r²SCAN+rVV10's value. RPBE, without dispersion, has the same sign as r²SCAN+rVV10.", "zero_point_term_to_add_eV": {"r²SCAN+rVV10": 0.09}}, {"quantity": "reaction energy to the lowest product found", "definition": "The same equation's energy, to the lowest product of a separate search over sites and conformers, which a learned potential proposed and DFT relaxed. No path to that product was calculated. This case's series take this value. Its route or site, before it relaxed: at the grafted V, with the molecule's proton passed on by an OH bonded to one Si. In it O98 is bonded to H117 and Si74; H102 is bonded to O113; V112 is bonded to O116, O105, O113, Cl114 and Cl115; O113 is bonded to H102 and V112; O116 is bonded to H118 and V112; H117 is bonded to O98.", "eV": {"r²SCAN+rVV10": 0.08, "HSE06-D3(BJ)": 0.35, "rev-vdW-DF2": 0.17, "RPBE": 0.81, "ωB97M-V": 0.43}, "agreement": "The slab's 4 methods with dispersion agree on the sign, and span 0.35 eV. RPBE, without dispersion, has the same sign as r²SCAN+rVV10."}], "rate_constants": {"about": "log₁₀ of rates in s⁻¹ over one saddle at one site, by harmonic transition-state theory. Each takes its method's energies, and r²SCAN+rVV10's quantum vibrations of the atoms that the zero-point terms cover, with those under 50 cm⁻¹ raised to that. The spread is that of the methods with dispersion. It isn't the whole error, since tunnelling, other paths, anharmonic motion and the other atoms' entropy are left out. None is given where a barrier is too low for the theory, or from a molecule that the method binds by under 3kT. They haven't been checked against measurements, and aren't rates of growth or etching.", "tables": [{"of": "From the gas over the saddle. It's for a free site and an ideal gas at 1 Torr, and holds while adsorbed molecules mostly desorb again. None is given where they would mostly fill the site.", "rates": [{"celsius": 100, "log10_per_second": {"r²SCAN+rVV10": -3.0, "HSE06-D3(BJ)": -6.2, "rev-vdW-DF2": -4.0, "RPBE": -12.6, "ωB97M-V": -9.2}, "spread_in_decades": 6.2}, {"celsius": 200, "log10_per_second": {"r²SCAN+rVV10": -2.3, "HSE06-D3(BJ)": -4.8, "rev-vdW-DF2": -3.1, "RPBE": -9.9, "ωB97M-V": -7.1}, "spread_in_decades": 4.8}, {"celsius": 300, "log10_per_second": {"r²SCAN+rVV10": -1.8, "HSE06-D3(BJ)": -3.9, "rev-vdW-DF2": -2.5, "RPBE": -8.1, "ωB97M-V": -5.8}, "spread_in_decades": 4.0}, {"celsius": 400, "log10_per_second": {"r²SCAN+rVV10": -1.5, "HSE06-D3(BJ)": -3.2, "rev-vdW-DF2": -2.0, "RPBE": -6.8, "ωB97M-V": -4.9}, "spread_in_decades": 3.4}]}, {"of": "From the adsorbed complex over the saddle. The molecule can desorb instead, so this doesn't rank gases by how readily they react.", "rates": [{"celsius": 100, "log10_per_second": {"r²SCAN+rVV10": -1.3, "HSE06-D3(BJ)": -4.3, "rev-vdW-DF2": -1.7, "RPBE": -6.3, "ωB97M-V": -6.5}, "spread_in_decades": 5.2}, {"celsius": 200, "log10_per_second": {"r²SCAN+rVV10": 1.3, "HSE06-D3(BJ)": -1.1, "rev-vdW-DF2": 1.0, "RPBE": -2.6, "ωB97M-V": -2.8}, "spread_in_decades": 4.1}, {"celsius": 300, "log10_per_second": {"r²SCAN+rVV10": 3.0, "HSE06-D3(BJ)": 1.0, "rev-vdW-DF2": 2.7, "RPBE": -0.2, "ωB97M-V": -0.4}, "spread_in_decades": 3.4}, {"celsius": 400, "log10_per_second": {"r²SCAN+rVV10": 4.2, "HSE06-D3(BJ)": 2.5, "rev-vdW-DF2": 4.0, "RPBE": 1.4, "ωB97M-V": 1.3}, "spread_in_decades": 2.9}]}]}, "notes": ["CCSD(T) on a cluster gave no energy for the surface before the step, the saddle, the path's end and the adsorbed complex. Its T₁ diagnostic of 0.029 is too large for one reference to be trusted."], "states": {"about": "All of these are r²SCAN+rVV10's, unless a key names another method. An atom's number is its place in the cell, and a bonded neighbour is any atom within about 1.3 times the sum of the covalent radii, which at a saddle can be a mere contact. Energies count from the surface before the step, with any arriving gas far away. An imaginary wavenumber is from DFT's curvature along a direction that the optimiser's model gave, so its size is a lower limit. Stiff vibrations are the harmonic ones above 1300 cm⁻¹, of the atoms around the reacting bonds alone. A slab's gap and edges are those of the whole thin slab at its k-points, surface states and underside included, so they aren't the material's own. Where a molecule has no bound empty level, its LUMO is a state of its box. The dipole is the whole cell's, and is positive where its positive end is on top.", "in_order": [{"state": "the surface before the step", "is": "a minimum", "lengths_Å": {"H102–O113": 3.15, "O98–H102": 0.96}, "stiff_vibrations_per_cm": [3829], "bonded_neighbours_Å": {"O98": "H102 0.96, Si74 1.62", "H102": "O98 0.96", "V112": "O113 1.57, O105 1.73, Cl115 2.14, Cl114 2.16", "O113": "V112 1.57"}, "bader_charges_e": {"O98": -1.45, "H102": 0.61, "V112": 2.13, "O113": -0.74}, "gap_eV": {"r²SCAN+rVV10": 3.23, "HSE06-D3(BJ)": 4.54}, "band_edges_from_the_vacuum_eV": {"r²SCAN+rVV10": {"highest_filled": -8.24, "lowest_empty": -5.01}, "HSE06-D3(BJ)": {"highest_filled": -9.13, "lowest_empty": -4.6}}, "dipole_e_Å": -0.06}, {"state": "the arriving gas", "is": "a molecule of H₂O", "lengths_Å": {"O116–H117": 0.96}, "stiff_vibrations_per_cm": [1642, 3811, 3913], "bonded_neighbours_Å": {"O116": "H117 0.96, H118 0.96", "H117": "O116 0.96"}, "bader_charges_e": {"O116": -1.13, "H117": 0.57}, "homo_lumo_gap_eV": {"r²SCAN+rVV10": 7.22, "HSE06-D3(BJ)": 7.97}}, {"state": "the adsorbed complex", "is": "a minimum off the path, the lowest that was found with the gas whole, which may lie at another site", "energy_eV": -0.75, "lengths_Å": {"O116–H117": 0.98, "H117–O106": 1.74, "O116–H104": 1.77}, "stiff_vibrations_per_cm": [1668, 3397, 3841, 3854], "bonded_neighbours_Å": {"H104": "O100 0.97", "O106": "H109 0.97, Si82 1.63", "O116": "H118 0.96, H117 0.98", "H117": "O116 0.98"}, "bader_charges_e": {"H104": 0.65, "O106": -1.47, "O116": -1.21, "H117": 0.65, "sum over the atoms from the gas": 0.03}, "gap_eV": {"r²SCAN+rVV10": 2.93, "HSE06-D3(BJ)": 4.24}, "dipole_e_Å": 0.26}, {"state": "the path's start", "is": "a minimum", "energy_eV": -0.58, "lengths_Å": {"V112–O116": 2.27, "H117–O98": 1.69, "H102–O113": 2.35, "O116–H117": 0.99, "O98–H102": 0.96}}, {"state": "the saddle", "is": "a saddle", "energy_eV": 0.32, "lengths_Å": {"V112–O116": 1.97, "H117–O98": 1.03, "H102–O113": 1.14, "O116–H117": 1.54, "O98–H102": 1.27}, "angles_deg": {"H117–O116–V112": 103, "O116–H117–O98": 155, "H102–O98–H117": 89, "O98–H102–O113": 161}, "imaginary_wavenumber_per_cm": 490, "stiff_vibrations_per_cm": [1583, 2598, 3773], "bonded_neighbours_Å": {"O98": "H117 1.03, Si74 1.66", "H102": "O113 1.14", "V112": "O113 1.68, O105 1.75, O116 1.97, Cl115 2.19, Cl114 2.23", "O113": "H102 1.14, V112 1.68", "O116": "H118 0.96, V112 1.97", "H117": "O98 1.03"}, "bader_charges_e": {"O98": -1.44, "H102": 0.65, "V112": 2.23, "O113": -0.97, "O116": -1.16, "H117": 0.65, "sum over the atoms from the gas": 0.08}, "gap_eV": {"r²SCAN+rVV10": 2.12, "HSE06-D3(BJ)": 3.18}, "dipole_e_Å": -0.35}, {"state": "the path's end", "is": "a minimum", "energy_eV": 0.29, "lengths_Å": {"V112–O116": 1.89, "H117–O98": 0.99, "H102–O113": 1.02, "O116–H117": 1.79, "O98–H102": 1.53}, "stiff_vibrations_per_cm": [2636, 3364, 3759], "bonded_neighbours_Å": {"O98": "H117 0.99, Si74 1.65", "H102": "O113 1.02", "V112": "O113 1.72, O105 1.74, O116 1.89, Cl115 2.20, Cl114 2.24", "O113": "H102 1.02, V112 1.72", "O116": "H118 0.97, V112 1.89", "H117": "O98 0.99"}, "bader_charges_e": {"O98": -1.45, "H102": 0.66, "V112": 2.24, "O113": -1.03, "O116": -1.13, "H117": 0.64, "sum over the atoms from the gas": 0.11}, "gap_eV": {"r²SCAN+rVV10": 1.99, "HSE06-D3(BJ)": 3.05}, "dipole_e_Å": -0.32}]}, "structures": {"about": "Positions in Å of the reacting groups and the atoms that hold them, with the vacuum along +z. The slab is periodic in its plane, so two bonded atoms may be printed a cell apart. The minima and saddles are r²SCAN+rVV10's.", "the path's start": "Si74 1.22 10.52 12.32; O98 1.30 11.01 13.89; H102 1.17 11.93 14.13; O105 4.99 11.67 14.27; V112 4.23 12.09 15.80; O113 2.83 12.77 15.57; Cl114 4.38 11.11 17.77; Cl115 5.49 13.79 16.27; O116 3.32 10.06 15.34; H117 2.51 10.30 14.82; H118 3.01 9.66 16.16", "the saddle": "Si74 1.24 10.50 12.35; O98 1.36 10.86 13.97; H102 1.84 11.88 14.55; O105 4.97 11.66 14.23; V112 3.97 11.86 15.64; O113 2.51 12.55 15.19; Cl114 4.03 11.07 17.72; Cl115 5.01 13.67 16.32; O116 3.36 10.03 15.24; H117 2.07 10.28 14.44; H118 3.15 9.55 16.05", "the path's end": "Si74 1.23 10.50 12.36; O98 1.32 10.91 13.95; H102 1.95 12.07 14.72; O105 4.98 11.64 14.22; V112 4.06 11.85 15.68; O113 2.58 12.63 15.30; Cl114 4.25 11.12 17.79; Cl115 5.17 13.65 16.29; O116 3.43 10.09 15.39; H117 1.92 10.31 14.45; H118 3.24 9.62 16.21"}, "run_times": ["search for the lowest product with the learned potential PET-MAD and D3(BJ), 2 runs (117 to 118 atoms): 307 to 806 s each on 16 vCPUs (AMD EPYC).", "first guesses at the step's saddles with the learned potential PET-MAD and D3(BJ), 2 runs (117 to 118 atoms): 385 to 508 s each on 16 vCPUs (AMD EPYC).", "relaxations with a learned potential, and not DFT, 3 runs (115 to 118 atoms): 35 to 48 s each on one shared H100.", "checks of the proposed structures with the learned potential PET-MAD and D3(BJ), 3 runs (117 to 118 atoms): 15 to 255 s each on 8 vCPUs (AMD EPYC, Intel Xeon).", "r²SCAN+rVV10 relaxation in our DFT code, with the learned potential PET-MAD choosing the steps, 15 runs (112 to 118 atoms): 32 to 165 s each on 16 vCPUs (AMD EPYC, Intel Xeon).", "r²SCAN+rVV10 single point in our DFT code, with a search for lower electronic states, 18 runs (112 to 118 atoms): 43 to 714 s each on 16 vCPUs (AMD EPYC, Intel Xeon).", "r²SCAN+rVV10 relaxation of a molecule in our DFT code, with the learned potential PET-MAD choosing the steps, 2 runs (3 to 5 atoms): 12 to 21 s each on 8 vCPUs (AMD EPYC).", "r²SCAN+rVV10 single point of a molecule in our DFT code, with a search for lower electronic states, 2 runs (3 to 5 atoms): 15 to 38 s each on 8 vCPUs (AMD EPYC).", "search for the step's paths with the learned potential PET-MAD and D3(BJ) (118 atoms): 3,581 s on 16 vCPUs (Intel Xeon).", "searches for saddles and their ends with a learned potential, and not DFT, 3 runs (118 atoms): 19 to 223 s each on one shared H100.", "turning groups about their bonds, with no energies: 1 s on 4 vCPUs (AMD EPYC).", "r²SCAN+rVV10 search for saddles and their ends in our DFT code, with the learned potential PET-MAD choosing the steps (118 atoms): 880 s on 16 vCPUs (Intel Xeon).", "rev-vdW-DF2 single point in our DFT code, with a search for lower electronic states, 2 runs (115 to 118 atoms): 38 to 65 s each on 16 vCPUs (AMD EPYC, Intel Xeon).", "RPBE single point in our DFT code, with a search for lower electronic states, 2 runs (115 to 118 atoms): 23 to 54 s each on 16 vCPUs (AMD EPYC, Intel Xeon).", "HSE06-D3(BJ) single point in our DFT code, with a search for lower electronic states (118 atoms): 14 s on one H100.", "ωB97M-V single point in our DFT code, with a search for lower electronic states (118 atoms): 31 s on one H100.", "rev-vdW-DF2 single point of a molecule in our DFT code, with a search for lower electronic states (3 atoms): 11 s on 8 vCPUs (AMD EPYC).", "RPBE single point of a molecule in our DFT code, with a search for lower electronic states (3 atoms): 6 s on 8 vCPUs (AMD EPYC).", "HSE06-D3(BJ) single point of a molecule in our DFT code, with a search for lower electronic states (3 atoms): 12 s on 8 vCPUs (AMD EPYC).", "ωB97M-V single point of a molecule in our DFT code, with a search for lower electronic states (3 atoms): 34 s on 8 vCPUs (AMD EPYC).", "HSE06-D3(BJ) single point in our DFT code, with a search for lower electronic states (115 atoms): 13 s on one H200.", "ωB97M-V single point in our DFT code, with a search for lower electronic states (115 atoms): 25 s on one H200.", "rev-vdW-DF2 single points on 3 structures in our DFT code, with a search for lower electronic states (118 atoms): 113 s on 16 vCPUs (AMD EPYC).", "RPBE single points on 3 structures in our DFT code, with a search for lower electronic states (118 atoms): 220 s on 16 vCPUs (Intel Xeon).", "HSE06-D3(BJ) single points on 3 structures in our DFT code, with a search for lower electronic states (118 atoms): 40 s on one H100.", "ωB97M-V single points on 3 structures in our DFT code, with a search for lower electronic states (118 atoms): 90 s on one H100.", "r²SCAN+rVV10 force constants by finite differences in our DFT code, 4 runs (115 to 118 atoms): 445 to 942 s each on 16 vCPUs (AMD EPYC, Intel Xeon).", "r²SCAN+rVV10 force constants by finite differences in our DFT code (3 atoms): 35 s on 8 vCPUs (AMD EPYC).", "single points of a molecule or a capped cluster in HSE06-D3(BJ), ωB97M-V, r²SCAN+rVV10, in a triple-zeta basis, in our DFT code, 5 runs (3 to 15 atoms): 4 to 33 s each on 8 vCPUs (AMD EPYC, Intel Xeon).", "CCSD(T) of a molecule or a capped cluster in a triple-zeta basis, with MP2 in a quadruple-zeta one, in our DFT code, 4 runs (12 to 15 atoms): 86 to 159 s each on 16 vCPUs (AMD EPYC, Intel Xeon).", "CCSD(T) of a molecule or a capped cluster in a triple-zeta basis, with MP2 in a quadruple-zeta one, in our DFT code (3 atoms): 4 s on 8 vCPUs (AMD EPYC)."]}